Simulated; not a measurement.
{"material": "monolayer ZrS₃ on CoSi₂(110)", "family": "contacts to monolayer semiconductors", "design": {"channel": "ZrS3", "contact": "CoSi2", "face": "(110)"}, "system": "monolayer ZrS₃ on CoSi₂(110)", "channel": "ZrS₃", "contact": "CoSi₂", "contact_structure": "fluorite", "contact_face": "(110)", "method": "One unstrained sheet on a slab of the contact, relaxed in r²SCAN+rVV10 by our DFT code, with 0.1 eV of Gaussian smearing, from a structure that the learned potential PET-MAD had chosen and relaxed. The free sheet's HSE06 band edges, with spin–orbit shifts from r²SCAN in VASP, are placed by the electrostatic potential at the sheet's innermost atoms. The values are the cells' weighted mean.", "check_against_measurements": {"summary": "Against published spectra of 18 monolayers on clean conductors (such as those of Bruix et al.), hole barriers were 0.20 eV off (root mean square, and 0.64 at worst), and the change from one channel to another 0.13 eV off, while three monolayer transistors' electron barriers (Xing et al. and Liu et al.) were 0.16 to 0.63 eV under the calculated ones. The change from one contact to another is much less sure: in those spectra it was 0.23 eV off, no better than predicting no change (0.20), and in devices, mostly of thicker flakes that were calculated as one sheet, it was 0.34 eV off against 0.42, a gain that rests on one laboratory's series, with only 5 of 14 large calculated changes measured at half their size or more. One more measured contact gave no result, as its relaxation didn't settle. A later comparison, with one spectrum each of MoSSe, WSSe, PtTe₂, phosphorene, arsenene and PbI₂ (such as that of Sakano et al.), was worse: their hole barriers were 0.38 eV off (0.73 for phosphorene), and a change of channel 0.41 eV, against 0.73 for predicting none. Beyond those, only the dichalcogenides of Mo and W, PtSe₂, InSe and GaSe were compared. The other properties, the metallic compounds and most of the other contacts weren't.", "properties": {"electron barrier": {"bar": "missed, with an error of 0.23 eV in a change of contact in spectra, against 0.20 for predicting no change, though it met the bar in devices and, over all the spectra, for a change of channel", "least_change_taken_as_resolved": "0.45 eV"}, "hole barrier": {"bar": "missed, with an error of 0.23 eV in a change of contact in spectra, against 0.20 for predicting no change, though it met the bar in devices and, over all the spectra, for a change of channel", "least_change_taken_as_resolved": "0.45 eV"}}, "failed": {"a barrier's change between two contacts, against spectra": "an error in a change of 0.23 eV, against a bar of 0.40 and 0.20 for predicting no change, though it beat that against devices"}}, "limits": "This is an ideal, clean and static contact to an undoped sheet, unlike a metal that is evaporated straight onto one. The free sheet's edges are moved rigidly, which leaves out the contact's screening of the gap and the mixing of their states. Barriers read from transistors can be far lower. Only pure Fe, Co and Ni have spin, and no charge density wave is looked for, though a contact's free top layer can relax into one. The sheet can shift one thin slab's work function by up to about 0.3 eV.", "caution": "Some of these results are doubtful; see the notes after them.", "definitions": "The electron barrier is the sheet's conduction edge less the Fermi level, and the hole barrier the Fermi level less its valence edge. The spacing is between the two facing planes of atoms. The work of separation parts the two without letting either relax.", "free_sheet": {"structure": "ZrSe₃ type", "lattice_A": [3.635, 5.155], "ionisation_energy_eV": 6.634, "electron_affinity_eV": 4.61}, "values": {"electron_barrier_eV": 0.157, "hole_barrier_eV": 1.867, "work_function_of_slab_underside_eV": 5.052, "vacuum_level_change_on_adding_sheet_eV": -0.271, "rigid_work_of_separation_J_per_m2": 1.014, "spacing_between_outer_planes_A": 2.597}, "cells": [{"contact_thickness": "5 planes", "contact_strains": [-0.0287, -0.0314], "area_A2": 18.74, "weight": 0.5, "values": {"electron_barrier_eV": 0.162, "hole_barrier_eV": 1.862, "work_function_of_slab_underside_eV": 5.047, "vacuum_level_change_on_adding_sheet_eV": -0.258, "rigid_work_of_separation_J_per_m2": 1.004, "spacing_between_outer_planes_A": 2.593}, "largest_force_eV_per_A": 0.018, "structure_from_learned_potential": {"cell_A": [[3.635, 0.0, 0.0], [0.0, 5.155, 0.0], [0.0, 0.0, 30.212]], "symbols": ["Zr", "Zr", "S", "S", "S", "S", "S", "S", "Si", "Co", "Si", "Si", "Co", "Si", "Si", "Co", "Si", "Si", "Co", "Si", "Si", "Co", "Si"], "positions_A": [[1.814, 2.448, 21.65], [3.628, 5.0, 18.868], [1.818, 4.164, 17.002], [3.629, 3.476, 23.212], [1.806, 6.194, 17.468], [3.63, 6.56, 23.201], [1.813, 5.012, 20.714], [3.632, 7.604, 19.753], [0.001, 0.069, 14.569], [1.816, 3.855, 14.804], [0.001, 2.455, 14.645], [1.817, 2.577, 12.795], [0.0, 1.289, 12.637], [1.817, 0.0, 12.795], [0.0, 5.155, 10.796], [1.817, 3.866, 10.841], [0.0, 2.577, 10.796], [1.817, 2.577, 8.89], [0.0, 1.289, 8.919], [1.817, 0.0, 8.89], [0.0, 0.0, 7.026], [1.817, 3.866, 7.0], [0.0, 2.577, 7.026]]}, "structure_after_dft": {"cell_A": [[3.635, 0.0, 0.0], [0.0, 5.155, 0.0], [0.0, 0.0, 30.212]], "symbols": ["Zr", "Zr", "S", "S", "S", "S", "S", "S", "Si", "Co", "Si", "Si", "Co", "Si", "Si", "Co", "Si", "Si", "Co", "Si", "Si", "Co", "Si"], "positions_A": [[1.814, 2.45, 21.629], [3.632, 5.004, 18.857], [1.816, 4.151, 17.02], [3.631, 3.481, 23.196], [1.814, 6.208, 17.51], [3.631, 6.564, 23.194], [1.814, 5.01, 20.73], [3.631, 7.608, 19.751], [-0.0, 0.079, 14.562], [1.817, 3.865, 14.814], [-0.0, 2.452, 14.643], [1.817, 2.577, 12.791], [0.0, 1.289, 12.632], [1.817, 0.0, 12.791], [0.0, 5.155, 10.794], [1.817, 3.866, 10.836], [0.0, 2.577, 10.794], [1.817, 2.577, 8.891], [0.0, 1.289, 8.911], [1.817, 0.0, 8.891], [0.0, 0.0, 7.033], [1.817, 3.866, 6.983], [0.0, 2.577, 7.033]]}}, {"contact_thickness": "6 planes", "contact_strains": [-0.0287, -0.0314], "area_A2": 18.74, "weight": 0.5, "values": {"electron_barrier_eV": 0.151, "hole_barrier_eV": 1.873, "work_function_of_slab_underside_eV": 5.057, "vacuum_level_change_on_adding_sheet_eV": -0.283, "rigid_work_of_separation_J_per_m2": 1.024, "spacing_between_outer_planes_A": 2.602}, "largest_force_eV_per_A": 0.019, "structure_from_learned_potential": {"cell_A": [[3.635, 0.0, 0.0], [0.0, 5.155, 0.0], [0.0, 0.0, 32.158]], "symbols": ["Zr", "Zr", "S", "S", "S", "S", "S", "S", "Si", "Co", "Si", "Si", "Co", "Si", "Si", "Co", "Si", "Si", "Co", "Si", "Si", "Co", "Si", "Co", "Si", "Si"], "positions_A": [[1.814, 2.452, 23.596], [3.626, 5.001, 20.816], [1.816, 4.165, 18.95], [3.63, 3.479, 25.158], [1.803, 6.195, 19.417], [3.631, 6.562, 25.145], [1.812, 5.016, 22.662], [3.631, 7.606, 21.7], [0.001, 0.076, 16.511], [1.815, 3.857, 16.754], [0.0, 2.454, 16.582], [1.817, 2.577, 14.755], [0.0, 1.289, 14.556], [1.817, 0.0, 14.755], [0.0, 5.155, 12.706], [1.817, 3.866, 12.828], [0.0, 2.577, 12.706], [1.817, 2.577, 10.884], [0.0, 1.289, 10.778], [1.817, 0.0, 10.884], [0.0, 0.0, 8.883], [1.817, 3.866, 9.0], [0.0, 2.577, 8.883], [0.0, 1.289, 7.0], [1.817, 0.0, 7.07], [1.817, 2.577, 7.07]]}, "structure_after_dft": {"cell_A": [[3.635, 0.0, 0.0], [0.0, 5.155, 0.0], [0.0, 0.0, 32.158]], "symbols": ["Zr", "Zr", "S", "S", "S", "S", "S", "S", "Si", "Co", "Si", "Si", "Co", "Si", "Si", "Co", "Si", "Si", "Co", "Si", "Si", "Co", "Si", "Co", "Si", "Si"], "positions_A": [[1.813, 2.444, 23.585], [3.631, 4.999, 20.813], [1.815, 4.144, 18.98], [3.631, 3.475, 25.152], [1.813, 6.199, 19.464], [3.631, 6.558, 25.151], [1.814, 5.004, 22.687], [3.631, 7.602, 21.708], [-0.0, 0.086, 16.511], [1.817, 3.867, 16.762], [-0.0, 2.448, 16.586], [1.817, 2.577, 14.751], [0.0, 1.289, 14.56], [1.817, 0.0, 14.751], [0.0, 5.155, 12.714], [1.817, 3.866, 12.81], [0.0, 2.577, 12.714], [1.817, 2.577, 10.865], [0.0, 1.289, 10.8], [1.817, 0.0, 10.865], [0.0, 0.0, 8.891], [1.817, 3.866, 8.977], [0.0, 2.577, 8.891], [0.0, 1.289, 6.986], [1.817, 0.0, 7.072], [1.817, 2.577, 7.072]]}}], "notes_on_the_results": {"notes": ["in the slab's own method the sheet's conduction edge lies at −0.05 eV from the Fermi level, so with 0.1 eV of smearing electrons enter that band and hold the Fermi level there; the electron barrier uses HSE06's edge with its spin–orbit shift, which lies at +0.21 eV from that one", "the sheet is chemically bound, by over 1 J/m², so mixed states may lie in its gap, and the barriers only say where the free sheet's edges would lie"]}, "run_times": ["starting structure from the learned potential PET-MAD, 2 runs (23 to 26 atoms): 37 to 52 s each on 16 vCPUs (AMD EPYC).", "r²SCAN+rVV10 relaxation in our DFT code, 2 runs (23 to 26 atoms): 36 to 43 s each on 16 vCPUs (AMD EPYC).", "r²SCAN+rVV10 single point in our DFT code, 2 runs (23 to 26 atoms): 34 to 48 s each on 16 vCPUs (AMD EPYC).", "r²SCAN+rVV10 single points on the whole and its two parts in our DFT code, 2 runs (23 to 26 atoms): 46 to 60 s each on 16 vCPUs (AMD EPYC, Intel Xeon)."]}